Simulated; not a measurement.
{"formula": "Sc4AuZnC2", "space_group": "P-6m2", "property": "Bader charges", "method": {"name": "r²SCAN, with Bader's analysis of the density", "program": "our DFT code", "known_error": "In our tests on over 100 crystals, our DFT code's and VASP's mean charges of an element differed by 0.01 e in the median, and by about 0.3 e at most, in perchlorates, where our DFT code's match a calculation with all the electrons."}, "notes": ["Sites are numbered by element in the order of the structure's list, and are given only where an element's atoms differ by 0.05 e or more.", "A Bader charge is not an oxidation state: in a salt it's usually smaller, and in an alloy it also counts how the atoms share the space.", "Our own script averages the atoms' charges, and gives any maximum of the density on a bond between two like atoms of a non-metal or metalloid to those atoms.", "Electrons between the atoms, as in an electride, count as an atom's unless the density has a maximum there.", "The values leave out spin–orbit coupling.", "The remaining notes are on the crystal's structure and ground state.", "r²SCAN can give a metal moments that are too large, or that the real one lacks, and can choose the wrong order."], "values": {"mean_charges_e": {"Sc": 1.65, "Au": -1.17, "Zn": -1.0, "C": -2.22}, "charges_of_unlike_sites_e": {"Sc1": 1.63, "Sc2": 1.68}, "mean_basin_volumes_Å3": {"Sc": 10.8, "Au": 28.3, "Zn": 28.3, "C": 17.9}}, "structure": {"cell": {"a": 3.358, "c": 13.878}, "sites": [["Sc", "2g", 0, 0, 0.3334], ["Sc", "2h", "1/3", "2/3", 0.1575], ["Au", "1a", 0, 0, 0], ["Zn", "1d", "1/3", "2/3", 0.5], ["C", "2i", "2/3", "1/3", 0.2459]], "relaxed_in": "r²SCAN", "starting_structure": "a calculated one from the Open Quantum Materials Database"}, "ground_state": {"method": "r²SCAN", "program": "our DFT code", "energy_above_hull_meV_per_atom": 92, "magnetic_order": "ferromagnetic"}, "run_times": {"this_property": ["Our DFT code, r²SCAN single point with Bader charges, 2 runs (8 atoms, 900 k-points, spin-polarised): 84 s to 4.5 min each on 4 vCPUs (AMD EPYC)."]}}